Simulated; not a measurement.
{"formula": "CuMg2O3", "space_group": "C2/m", "property": "electronic permittivity and Born charges", "method": {"name": "HSE06 perturbation theory, with the ions held, on the structure from r²SCAN, in its magnetic order and averaged over that order's domains", "program": "dft", "known_error": "In our tests of HSE06 on 15 magnetic insulators, beside four in which it gave no value or didn't finish, the electronic permittivity was typically 6% from the measured one, and no crystal's mean error was much over 10%, except in two compounds of Eu, whose values were 20 and 51% too high."}, "notes": ["The indices and the reflectance, at normal incidence, hold well below the gap and above the vibrations, and the polarisability is by Clausius and Mossotti's relation. A single permittivity is a mean over directions, and the single index and the reflectance follow from the mean electronic permittivity. The principal indices are listed lowest first, and the birefringence is their spread.", "Tensors have x along a and y in the plane of a and b, and a Born tensor is that of the atom at its site's listed position, with a row for each direction of the field. An element's sites are numbered in the structure's order.", "The structure's stability wasn't tested in HSE06.", "The remaining notes are on the crystal's structure and ground state.", "r²SCAN can choose the wrong magnetic order, or give one to a crystal that really has none."], "caution": "Some of these results are doubtful; see the notes after them.", "structure": {"cell": {"a": 9.27, "b": 4.115, "c": 3.043, "beta": 102.52}, "sites": [["Cu", "2a", 0, 0, 0], ["Mg", "4i", 0.3323, 0, 0.3323], ["O", "2b", 0, 0.5, 0], ["O", "4i", 0.1732, 0, 0.7184]], "relaxed_in": "r²SCAN", "starting_structure": "a calculated one from the Open Quantum Materials Database"}, "values": {"electronic_permittivity": 3.86, "refractive_index": 1.97, "principal_refractive_indices": [1.834, 1.954, 2.101], "birefringence": 0.267, "reflectance_below_the_gap": 0.106, "electronic_polarisability_Å3_per_formula_unit": 6.61, "electronic_permittivity_tensor": [[3.73, 0, -0.18], [0, 4.41, 0], [-0.18, 0, 3.46]], "born_charges_e": [{"site": "Cu", "mean": 2.04, "tensor": [[1.94, 0, -0.23], [0, 2.37, 0], [-0.2, 0, 1.81]]}, {"site": "Mg", "mean": 2.07, "tensor": [[2.16, 0, 0.02], [0, 1.99, 0], [0, 0, 2.06]]}, {"site": "O1", "mean": -2.04, "tensor": [[-1.68, 0, -0.1], [0, -2.72, 0], [-0.06, 0, -1.73]]}, {"site": "O2", "mean": -2.07, "tensor": [[-2.29, 0, 0.14], [0, -1.82, 0], [0.12, 0, -2.1]]}]}, "ground_state": {"method": "r²SCAN", "program": "dft", "energy_above_hull_meV_per_atom": 60, "magnetic_order": "antiferromagnetic"}, "notes_on_the_results": {"notes": ["Where the gap without exact exchange is narrow or closed, as it is here, HSE06's electronic permittivity can be far off.", "The remaining notes are on the crystal's structure and ground state.", "The crystal's relaxation began in space group Immm with 6 atoms in the primitive cell, and didn't keep that symmetry.", "Against the structure on which the magnetic orders were first compared, the lowest one's relaxation strains the crystal by up to 7.3% and shifts atoms by up to 0.14 Å.", "Without a U, the gap in r²SCAN of a compound with moments on an open d shell can be several times too narrow."]}, "run_times": {"this_property": ["HSE06 single point (24 atoms, 36 k-points, spin-polarised): 43 s on 16 vCPUs (AMD EPYC).", "HSE06 DFPT permittivity and Born charges with their ground state (24 atoms, 36 k-points, further k-points of its own for the field's response, spin-polarised): 12 min on 32 vCPUs (AMD EPYC).", "Together these used 6.7 vCPU-hours."]}}